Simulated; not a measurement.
{"formula": "CdO", "space_group": "Fm-3m", "property": "vacancy", "of": {"defect": "Cd vacancy", "charge": 0}, "method": {"name": "r²SCAN supercell, relaxed in a fixed cell", "program": "dft", "known_error": "In 25 pure metals the vacancy's energy was 0.3 eV from the measured one on average and up to 1.1 eV off, and five vacancies other than O's in compounds with a gap were 0.2 to 1.1 eV too low; no alloy or metallic compound was checked, and of magnetic compounds only two oxides, whose O vacancies were 0.3 and 0.9 eV too high."}, "notes": ["It is in a supercell of 54 atoms that repeats every 10.0 Å.", "In the compound the chemical potential of Cd is at most its element's, and wherever it is lower, the vacancy costs less by as much.", "This functional tends to spread holes that may really be localised, with a distortion and a deep level, and no starting structure was made to localise a single one.", "Only the neutral defect was calculated, though in a crystal with a gap a charged one may cost less.", "The remaining notes are on the crystal's structure and ground state.", "The gap of an oxide of Zn, Cd, In or tetravalent Sn in r²SCAN is often half the real one."], "caution": "The crystal's structure or ground state is in some doubt; see the notes after the results.", "values": {"formation_energy_with_its_atom_put_in_its_element_eV": 4.45, "the_same_with_no_atom_moved_eV": 5.42, "element_as": "hcp Cd (space group P6_3/mmc)", "change_of_net_moment_muB": null}, "structure": {"cell": {"a": 4.706}, "sites": [["Cd", "4a", 0, 0, 0], ["O", "4b", 0.5, 0.5, 0.5]], "relaxed_in": "r²SCAN", "starting_structure": "a measured one from the Crystallography Open Database"}, "ground_state": {"method": "r²SCAN", "program": "dft", "energy_above_hull_meV_per_atom": 0, "magnetic_order": "none"}, "notes_on_the_results": {"notes": ["Relaxing moves the nearest atoms: 6 O by 0.15 Å outwards.", "Its cell was run without spin, so no moment was looked for. The crystal's gap in r²SCAN is 0.10 eV, and the vacancy leaves 2.0 holes in the valence band or near it. Electrons or holes crowd the band of so small a cell, and an estimate of that, 0.18 eV, has been taken off the energy. Even so, the vacancy's energy can lie 0.5 eV from a lone one's.", "A learned potential (PET-OMat) gave DFT its first guess, and found no other low minimum by pushing the atoms around this vacancy. A further starting structure for DFT had a new bond between two of the vacancy's anions. That gave no clearly lower form. Also relaxed: the same site from a starting structure with bonded anions, 1.41 eV higher (its largest move is O's 0.92 Å, its shortest new contact is O–O at 1.54 Å and its highest filled level lies about 0.2 eV above the valence band).", "The remaining notes are on the crystal's structure and ground state.", "Learned potentials relaxed some other structures of this formula and put them higher, and DFT didn't calculate them, so one may still be lower."]}, "run_times": {"this_property": ["The learned potential PET-OMat, relaxations of a supercell with a vacancy (53 atoms, 1 defect position): 24 s on 16 vCPUs (AMD EPYC).", "r²SCAN relaxation in a fixed cell, 3 runs (3×3×3 k-mesh): from 14 s (53 atoms, 4 steps) to 59 s (53 atoms, 6 steps) on 16 vCPUs (AMD EPYC), summing to 92 s.", "r²SCAN single point, 3 runs: from 2 s (2 atoms, 9×9×9 k-mesh) to 15 s (53 atoms, 3×3×3 k-mesh) on 4 vCPUs (AMD EPYC), summing to 20 s.", "r²SCAN single point (53 atoms, 6×6×6 k-mesh): 31 s on 16 vCPUs (AMD EPYC).", "Together these used 41 vCPU-minutes.", "Its runs, timed or not, include those on the perfect crystal, but not any shared ones behind its element's energy."]}}